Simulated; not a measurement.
{"formula": "Ni2TiO4", "space_group": "Fd-3m", "property": "electric field gradients and quadrupole couplings", "method": {"name": "r²SCAN+U (U = 2.4 eV on Ni and 1.4 eV on Ti)", "program": "our DFT code", "known_error": "In our tests on 74 crystals, none a known magnet or with a U, 83 quadrupole couplings lay typically 10% from the measured ones, but small ones can be far off, and in four salts with nearly degenerate d orbitals Fe's Mössbauer splittings were mostly 1.6 to 3 times too large."}, "notes": ["The gradients are for atoms at rest. Vzz is the tensor's principal value of largest size. A coupling is the size of eQVzz/h, for the isotope's tabulated quadrupole moment Q (Stone, IAEA, INDC(NDS)-0833, 2021).", "The gradient at Ni is less sure than the known error says. In our repeats of gradients over 0.3 × 10²¹ V/m² that passed our other checks, our DFT code's and VASP's sizes differed by over a quarter at 17 of 48 sites of Ni and 12 of 44 of Ir, against 4% of all others.", "The gradients are those of the magnetic state, whose order, uneven filling of the orbitals or slight distortion can give a site a gradient or an asymmetry that the structure's symmetry forbids. Where it makes a site's atoms differ, the largest is given. An NQR line leaves out the hyperfine field of that order, which would split it.", "The remaining notes are on the crystal's structure and ground state.", "In our tests on oxides of divalent Mn or Ni, the gap in r²SCAN with a U was mostly too narrow, by up to 1.8 eV.", "r²SCAN+U can choose the wrong magnetic order, or give one to a crystal that really has none."], "values": {"sites": {"Ni": {"Vzz_1e21_V_per_m2": -0.31, "asymmetry": 0.0, "isotope": "61Ni", "quadrupole_coupling_size_MHz": 1.21, "highest_NQR_line_MHz": 0.603}, "Ti": {"Vzz_1e21_V_per_m2": 0.0}, "O": {"Vzz_1e21_V_per_m2": 1.89, "asymmetry": 0.0, "Vzz_axis": "along ⟨111⟩ (towards a neighbouring Ti)", "isotope": "17O", "quadrupole_coupling_size_MHz": 1.17, "highest_NQR_line_MHz": 0.351}}}, "structure": {"origin_choice": 2, "cell": {"a": 8.352}, "sites": [["Ni", "16c", 0, 0, 0], ["Ti", "8b", 0.375, 0.375, 0.375], ["O", "32e", 0.2477, 0.2477, 0.2477]], "relaxed_in": "r²SCAN+U (U = 2.4 eV on Ni and 1.4 eV on Ti)", "starting_structure": "a calculated one from the Alexandria database"}, "ground_state": {"method": "r²SCAN+U", "program": "our DFT code", "energy_above_hull_meV_per_atom": 3, "magnetic_order": "ferromagnetic"}, "notes_on_the_results": {"notes": ["By Löwdin's projections, O's p orbital along the axis of Vzz holds 1.64 electrons, and the two across it 1.74 each on average. These counts move charge from anions to cations, so they compare only between sites with like neighbours, and to about 0.03 electron. So small an imbalance says little about the gradient."]}, "run_times": {"this_property": ["Our DFT code, r²SCAN+U single point with electric field gradients (14 atoms, 432 k-points, spin-polarised): 38 s on 4 vCPUs (AMD EPYC).", "Our DFT code, r²SCAN+U single point (14 atoms, 432 k-points, spin-polarised): 56 s on 4 vCPUs (Intel Xeon).", "Together these used 6.3 vCPU-minutes."]}}